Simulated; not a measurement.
{"formula": "C14H14ClNO2S", "space_group": "P-1", "property": "orbital make-up of the electronic states", "method": {"name": "r²SCAN+rVV10, with Löwdin's projections of the states", "program": "our DFT code", "known_error": "In our tests on 61 crystals, our DFT code and VASP agreed within 0.05 eV on a centre and 1 point on a share nine times in ten, but another choice of orbitals often changes a share by 10 to 60% of itself, and typically moves a centre by 0.1 eV, or by 0.3 for an early metal's d and 0.7 for a metal's p."}, "notes": ["Our DFT code projects the states on free atoms' orbitals, made orthogonal by Löwdin's method, and our own script averages over energy, so counts and shares are approximate.", "A shell's centre is the mean energy of the middle 80% of its filled states, over all its element's atoms, and its marks are the means around their 10% and 90% points. Its count includes its share of the bonds, so a formally empty shell has one too.", "Energies are from the valence-band top, and states are counted down to −12 eV. A shell may have gaps between its marks, so its centre is a mean and needn't be a level. Weight in a distant band can pull a mark far out, and the centre too.", "The shares of the highest filled and the lowest empty state are means over any states that are degenerate with them. Those within 0.3 eV can differ, since a flatter band nearby can outweigh that state.", "The rest of the states lies in shells that aren't named, such as most elements' outer s, or in no orbital, as between the atoms.", "The remaining notes are on the crystal's structure and ground state.", "In a crystal of molecules, the gap in r²SCAN+rVV10 was typically 35 to 45% narrower than by G₀W₀ in our tests."], "caution": "Some of these results are doubtful; see the notes after them.", "values": {"filled_shells": {"C 2p": {"electrons_per_atom": 2.9, "centre_eV": -4.51, "lower_mark_eV": -8.9, "upper_mark_eV": -0.8}, "H 1s": {"electrons_per_atom": 0.7, "centre_eV": -5.26, "lower_mark_eV": -9.5, "upper_mark_eV": -2.8}, "O 2p": {"electrons_per_atom": 4.8, "centre_eV": -3.69, "lower_mark_eV": -7.2, "upper_mark_eV": -2.2}, "N 2p": {"electrons_per_atom": 3.9, "centre_eV": -5.22, "lower_mark_eV": -10.0, "upper_mark_eV": -1.0}, "S 3p": {"electrons_per_atom": 1.6, "centre_eV": -7.55, "lower_mark_eV": -10.4, "upper_mark_eV": -4.2}, "Cl 3p": {"electrons_per_atom": 5.1, "centre_eV": -3.17, "lower_mark_eV": -6.5, "upper_mark_eV": -1.4}}, "shares_within_0.3_eV_of_the_valence_band_top_percent": {"C 2p": 76, "N 2p": 15, "H 1s": 3, "Cl 3p": 2, "S 3p": 1, "O 2p": 1, "the rest": 2}, "shares_within_0.3_eV_of_the_conduction_band_bottom_percent": {"C 2p": 77, "S 3p": 5, "N 2p": 3, "Cl 3p": 3, "O 2p": 3, "H 1s": 2, "the rest": 8}, "shares_of_the_highest_filled_state_percent": {"C 2p": 76, "N 2p": 15, "H 1s": 5, "Cl 3p": 1, "S 3p": 1, "the rest": 2}, "shares_of_the_lowest_empty_state_percent": {"C 2p": 75, "S 3p": 6, "N 2p": 3, "H 1s": 3, "O 2p": 3, "Cl 3p": 2, "the rest": 8}}, "structure": {"cell": {"a": 7.976, "b": 8.023, "c": 10.614, "alpha": 94.77, "beta": 95.67, "gamma": 107.34}, "sites": [["C", "2i", 0.0555, 0.2874, 0.0469], ["C", "2i", 0.0701, 0.4552, 0.2453], ["C", "2i", 0.1114, 0.5688, 0.7784], ["C", "2i", 0.1249, 0.7377, 0.9774], ["C", "2i", 0.1561, 0.3851, 0.1576], ["C", "2i", 0.2132, 0.6657, 0.8915], ["C", "2i", 0.2266, 0.9822, 0.6531], ["C", "2i", 0.2583, 0.0885, 0.3481], ["C", "2i", 0.2738, 0.9251, 0.3074], ["C", "2i", 0.4054, 0.9576, 0.651], ["C", "2i", 0.4072, 0.6954, 0.9275], ["C", "2i", 0.4245, 0.7944, 0.6097], ["C", "2i", 0.4093, 0.2283, 0.3914], ["C", "2i", 0.4402, 0.9026, 0.309], ["H", "2i", 0.1455, 0.5279, 0.3338], ["H", "2i", 0.1418, 0.9329, 0.5621], ["H", "2i", 0.1292, 0.1063, 0.3492], ["H", "2i", 0.1574, 0.9126, 0.7265], ["H", "2i", 0.164, 0.6764, 0.5241], ["H", "2i", 0.1553, 0.8151, 0.2767], ["H", "2i", 0.1991, 0.8153, 0.0647], ["H", "2i", 0.2397, 0.1211, 0.6727], ["H", "2i", 0.2969, 0.4044, 0.1764], ["H", "2i", 0.4004, 0.3556, 0.4268], ["H", "2i", 0.4335, 0.5704, 0.9352], ["H", "2i", 0.4521, 0.777, 0.0191], ["H", "2i", 0.4528, 0.7744, 0.2795], ["H", "2i", 0.4868, 0.76, 0.8572], ["O", "2i", 0.0675, 0.3522, 0.5723], ["O", "2i", 0.3621, 0.446, 0.7045], ["N", "2i", 0.2721, 0.6472, 0.5643], ["S", "2i", 0.2075, 0.4865, 0.6533], ["Cl", "2i", 0.1548, 0.1934, 0.9352]], "relaxed_in": "r²SCAN+rVV10", "starting_structure": "a measured one from the Crystallography Open Database"}, "ground_state": {"method": "r²SCAN+rVV10", "program": "our DFT code", "energy_above_hull_meV_per_atom": 224, "magnetic_order": "none"}, "notes_on_the_results": {"notes": ["What a shell has below the lowest energy that is counted, as in the 2s bands of N, O and F, is left out, so its count can be short. That limit may run through a band here, so the marks and centres of S 3p may depend on it.", "The remaining notes are on the crystal's structure and ground state.", "Its volume ends 7% smaller than in the measured structure from which it began. The calculation leaves out thermal and zero-point expansion."]}, "run_times": {"this_property": ["Our DFT code, r²SCAN+rVV10 single point with density of states (66 atoms, 48 k-points, 384-point k-mesh for the density of states): 2.5 min on 16 vCPUs (AMD EPYC)."]}}